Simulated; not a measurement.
{"formula": "TlAl(SO4)2", "space_group": "P-3m1", "property": "surface energy and band edges", "of": {"face": "(0 1 -1 4)", "terminations": ["O (out of SO), with O at 1.18 Å, S (out of SO) at 1.32 Å, Tl (out of TlAl) at 1.58 Å, O (out of SO) at 1.82 Å, 2 O at 2.06 Å, O at 3.00 Å, S (out of SO) at 3.13 Å, TlAl at 3.39 Å, O (out of SO) at 3.64 Å, 2 O at 3.88 Å, 2 O at 4.73 Å, O at 4.82 Å, S (out of SO) at 4.95 Å and TlAl at 5.21 Å beneath it as cut", "O (out of SO), with O at 1.18 Å, S (out of SO) at 1.32 Å, O (out of SO) at 1.82 Å, 2 O at 2.06 Å, O at 3.00 Å, S (out of SO) at 3.13 Å, Al (out of TlAl) at 3.39 Å, O (out of SO) at 3.64 Å, 2 O at 3.88 Å, 2 O at 4.73 Å, O at 4.82 Å, S (out of SO) at 4.95 Å and TlAl at 5.21 Å beneath it as cut"]}, "method": {"name": "r²SCAN on a slab", "program": "dft"}, "notes": ["The cut isn't flat, but goes round some atoms.", "The cut breaks 29.4 Tl–O (3.03 to 3.25 Å) and 2.1 Al–O (1.87 Å) bonds per nm², for the two new faces together.", "The slab's two sides differ, so its energy and stress are their means, and any pair of numbers is in the order of the terminations.", "The slab is bare and stoichiometric. A learned potential (PET-OMat) chose its cut.", "The values leave out spin–orbit coupling.", "The remaining notes are on the crystal's structure and ground state.", "The gap in r²SCAN is typically 20 to 30% too narrow, by our tests.", "With spin–orbit coupling a gap in r²SCAN is usually too narrow, so it needn't be nearer the real one than the gap without."], "caution": "Some of these results are doubtful; see the notes after them.", "values": {"mean_surface_energy_J_per_m2": null, "ionisation_energy_eV": null, "electron_affinity_eV": null}, "structure": {"cell": {"a": 4.992, "c": 8.017}, "sites": [["Tl", "1a", 0, 0, 0], ["Al", "1b", 0, 0, 0.5], ["S", "2d", "1/3", "2/3", 0.2977], ["O", "2d", "1/3", "2/3", 0.1168], ["O", "6i", 0.1727, 0.8273, 0.3596]], "relaxed_in": "r²SCAN", "starting_structure": "a calculated one from the Materials Cloud three-dimensional crystals database, as copied in the data set Massive Atomic Diversity", "slab": {"atoms": 108, "thickness_A": 16.4, "surface_cell": {"a": 4.99, "b": 19.06, "gamma": 90.0}}}, "ground_state": {"method": "r²SCAN", "program": "dft", "energy_above_hull_meV_per_atom": 36, "magnetic_order": "none"}, "notes_on_the_results": {"notes": ["As cut, the slab has an electric field inside, from a polar cut or from charge that passes between its sides, and it wasn't relaxed. Another termination of this face needn't have one. Such a field tilts a slab's levels, and makes its energy depend on its thickness. So its figures are unreliable, and none is given as a value.", "The remaining notes are on the crystal's structure and ground state.", "The crystal lies 36 meV per atom above another structure of this formula, one built by analogy with a form of RbAlS₂O₈, in space group P-3."], "on_the_method": {"known_error": "None applies, since it gives no value."}}, "run_times": {"this_property": ["The learned potential PET-OMat, first guess at the structure, which DFT may not use (12 atoms): 8 s on 4 vCPUs (Intel Xeon).", "The learned potential PET-OMat, screening and relaxations of candidate slabs, 4 runs (at most 128 atoms): from 5.4 min (1 face) to 24 min (13 faces) on 16 vCPUs (AMD EPYC), summing to 47 min.", "r²SCAN relaxation in a fixed cell, 4 runs (cell with vacuum): from 33 s (48 atoms, 8 k-points, 6 steps) to 2.5 min (72 atoms, 8 k-points, 10 steps) on 16 vCPUs, summing to 5.3 min.", "r²SCAN single point, 12 runs: from 13 s (72 atoms, 3 k-points, cell with vacuum) to 3.6 min (96 atoms, 44 k-points, cell with vacuum) on 16 vCPUs (AMD EPYC), summing to 14 min.", "r²SCAN single point, 3 runs (12 atoms): from 6 s (90 k-points) to 10 s (140 k-points) on 4 vCPUs (AMD EPYC), summing to 23 s.", "r²SCAN single point with band energies, 2 runs (10 k-points, cell with vacuum): 47 s (72 atoms, bands at 18 k-points) and 86 s (108 atoms, bands at 13 k-points) on 16 vCPUs (AMD EPYC).", "r²SCAN single point with band energies, 2 runs (12 atoms, bands at 1 k-point): 4 s (36 k-points) and 4 s (75 k-points) on 4 vCPUs (AMD EPYC).", "HSE06 single point with band energies (12 atoms, 36 k-points, bands at 3 k-points): 14 s on 16 vCPUs (Intel Xeon).", "HSE06 single point, 2 runs (cell with vacuum): 59 s (72 atoms, 3 k-points) and 65 s (48 atoms, 6 k-points) on 16 vCPUs (AMD EPYC).", "Together these used 19 vCPU-hours.", "These runs were for 4 cuts of its faces together."]}}